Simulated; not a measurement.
{"formula": "Ti3Co2Ir", "space_group": "P4/mmm", "property": "optical response and colour of a metal", "method": {"name": "r²SCAN", "program": "dft", "known_error": "In our tests on 21 metals, its reflectance near 633 nm missed the measured one by 4 percentage points in the median, but by 19 to 28 in copper, TiN and AuAl₂, and in an earlier test by 38 in VN."}, "notes": ["The spectrum is that of independent particles, without local fields or spin–orbit coupling. The free electrons' damping isn't calculated, but taken as 0.1 eV. The transitions between bands are smeared by 0.1 eV, and their lifetimes, which would smooth peaks and dips, are left out.", "A reflectance is a flat surface's at normal incidence, and the colour is that of its mirror reflection in daylight. They and ε are means over polarisations. The film is free-standing and has that mean ε, and the sunlight is AM1.5G. The sphere is far smaller than the wavelength, and a value for a range is a mean over photon energy. The dip is the lowest clear local minimum from 390 to 750 nm, and its place is only rough.", "These are the figures of the magnetic order that is given, and can change much with that order. The plasma energy and colour can be far off if the moments are false.", "The lowest plasmon is taken as the first energy at which ε₁ rises through zero with an ε₂ under 2, or under 5 if that zero is sharp. The strongest peak of energy loss can lie far higher. Over 8 eV ε₁ often grazes zero, so the plasmon can be many eV wide, and another zero could have counted. Its energy hasn't been tested against measurement.", "The remaining notes are on the crystal's structure and ground state.", "r²SCAN puts the magnetic metals Cr, Fe and Co too low in energy beside many of their compounds, so one that has been made can seem unstable, most of all where that element is among its competing phases.", "r²SCAN can give a metal moments that are too large, or that the real one lacks, and can choose the wrong order."], "caution": "The crystal's structure or ground state is in some doubt; see the notes after the results.", "values": {"unscreened_plasma_energy_of_free_electrons_eV": 3.35, "least_unscreened_plasma_energy_over_polarisations_eV": 2.3, "polarisation_of_plasmon_and_onset": "across c", "lowest_plasmon_eV": 14.84, "interband_onset_eV": null, "reflectance_percent": {"450 nm": 52, "550 nm": 50, "633 nm": 49, "650 nm": 49}, "permittivity_at_633_nm": {"ε1": 14, "ε2": 20}, "dip_in_reflectance": {"wavelength_nm": 720, "reflectance_percent": 47}, "interband_ε2": {"0.5 eV": 56, "0.75 eV": 28, "1 eV": 24, "1.25 eV": 22, "1.5 eV": 20, "2 eV": 20, "3 eV": 25, "5 eV": 12}, "colour_CIELAB": {"L*": 76, "a*": 0, "b*": -2, "C*": 2}, "sunlight_absorbed_by_an_opaque_piece_percent": 47, "daylight_through_a_10_nm_film_percent": 19, "width_of_hyperbolic_range_eV": 0.0, "absorption_of_a_small_sphere_in_water_um2_per_um3": {"400 to 700 nm": 8.1, "700 to 1350 nm": 4.9}, "mean_interband_ε2_from_800_to_2500_nm": 27}, "structure": {"cell": {"a": 3.017, "c": 9.143}, "sites": [["Ti", "1a", 0, 0, 0], ["Ti", "2g", 0, 0, 0.3223], ["Co", "2h", 0.5, 0.5, 0.165], ["Ir", "1d", 0.5, 0.5, 0.5]], "relaxed_in": "r²SCAN", "starting_structure": "a calculated one from the Alexandria database"}, "ground_state": {"method": "r²SCAN", "program": "dft", "energy_above_hull_meV_per_atom": 24, "magnetic_order": "ferromagnetic", "kind_of_order_is_decided_in_this_method": false}, "notes_on_the_results": {"notes": ["The free electrons' plasma energy is 3.35 eV (3.8 across c and 2.3 along c). The plasmon is given for light polarised across c, where the crystal conducts best. That polarisation's ε₁ first rises through zero at 0.91 eV, but with an ε₂ of 24 that is too damped to count as a plasmon. The lowest zero that is sharp, or has little loss, is the plasmon at 14.84 eV.", "Up to 8 eV, the mean ε₂ of the transitions between bands has a local peak of 25 at 3.0 eV. For light polarised across c, the ε₂ of the transitions between bands is already over 1 at 0.3 eV, the lowest energy that is looked at, so no onset is given. A clear window, in which it stays under 1 just above the plasmon, is looked for only where the plasmon lies under 5 eV.", "The absorption of a small sphere of it in water has no strong, clear peak between 0.5 and 5 eV, but rises to 44 μm² per μm³ by 5 eV. The sphere's plasmon needs ε₁ near −3.5 and a small ε₂.", "From 3.64 eV to 4.01 eV, ε₁ is negative for one polarisation and positive for another, and that is the widest of several such stretches. But to count as hyperbolic it has to be larger in size than ε₂ in both, and no such range is 0.05 eV wide. Within that stretch it comes nearest at 3.71 eV, where ε is −0.98 + 24i across c and 0.77 + 21i along c.", "The remaining notes are on the crystal's structure and ground state.", "The magnetic order is undecided, since the lowest states are too close to rank with confidence."]}, "run_times": {"this_property": ["r²SCAN single point with independent-particle optics (6 atoms, 1,024 k-points, 104 bands, k·p interpolation between the k-points, spin-polarised): 3.0 min on 4 vCPUs (Intel Xeon)."]}}